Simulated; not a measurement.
{"formula": "Ag2InBi2", "space_group": "P2_1/m", "property": "orbital make-up of the electronic states", "method": {"name": "r²SCAN+rVV10, with Löwdin's projections of the states", "program": "our DFT code", "known_error": "In our tests on 61 crystals, our DFT code and VASP agreed within 0.05 eV on a centre and 1 point on a share nine times in ten, but another choice of orbitals often changes a share by 10 to 60% of itself, and typically moves a centre by 0.1 eV, or by 0.3 for an early metal's d and 0.7 for a metal's p."}, "notes": ["Our DFT code projects the states on free atoms' orbitals, made orthogonal by Löwdin's method, and our own script averages over energy, so counts and shares are approximate.", "A shell's centre is the mean energy of the middle 80% of its filled states, over all its element's atoms, and its marks are the means around their 10% and 90% points. Its count includes its share of the bonds, so a formally empty shell has one too.", "Energies are from the Fermi level, and states are counted down to −12 eV, or −17 for In 5s, In 5p, Bi 6s and Bi 6p. A shell may have gaps between its marks, so its centre is a mean and needn't be a level. Weight in a distant band can pull a mark far out, and the centre too.", "Densities of states are of both spins, and are converged to about 5%, except beside narrow peaks and in dips. Those at the Fermi level are averaged over about 0.1 eV, so beside a steep edge they take in its tail.", "The rest of the states lies in shells that aren't named, such as most elements' outer s, or in no orbital, as between the atoms. Most metals' empty p shells aren't projected on, so their neighbours' counts and shares take in part of that weight.", "These states are calculated without spin–orbit coupling, which would split Bi 6p and In 5p."], "values": {"filled_shells": {"Ag 4d": {"electrons_per_atom": 9.8, "centre_eV": -5.19, "lower_mark_eV": -6.0, "upper_mark_eV": -4.1}, "In 5s": {"electrons_per_atom": 1.5, "centre_eV": -5.26, "lower_mark_eV": -7.5, "upper_mark_eV": -1.1}, "In 5p": {"electrons_per_atom": 2.0, "centre_eV": -3.26, "lower_mark_eV": null, "upper_mark_eV": -0.6}, "Bi 6s": {"electrons_per_atom": 1.9, "centre_eV": -10.92, "lower_mark_eV": -12.7, "upper_mark_eV": -5.2}, "Bi 6p": {"electrons_per_atom": 3.2, "centre_eV": -2.94, "lower_mark_eV": -6.8, "upper_mark_eV": -0.7}}, "states_at_the_fermi_level_per_eV_per_atom": 0.33, "mean_states_per_eV_per_atom_in_ranges_from_the_fermi_level": {"−1.5 to 0 eV": 0.39, "−0.3 to 0 eV": 0.33, "0 to 0.3 eV": 0.36, "0 to 1.5 eV": 0.43}, "shares_at_the_fermi_level_percent": {"Bi 6p": 49, "In 5p": 25, "In 5s": 5, "Ag 4d": 5, "Bi 6s": 5, "the rest": 11}, "states_at_the_fermi_level_per_eV_per_atom_of_its_element": {"Ag 4d": 0.041, "In 5s": 0.084, "In 5p": 0.41, "Bi 6s": 0.038, "Bi 6p": 0.41}}, "structure": {"cell": {"a": 6.383, "b": 4.591, "c": 9.039, "beta": 109.75}, "sites": [["Ag", "2e", 0.0686, 0.25, 0.1068], ["Ag", "2e", 0.0807, 0.25, 0.4378], ["In", "2e", 0.0698, 0.25, 0.7576], ["Bi", "2e", 0.519, 0.25, 0.3702], ["Bi", "2e", 0.598, 0.25, 0.8979]], "relaxed_in": "r²SCAN+rVV10", "starting_structure": "a calculated one from the Alexandria database"}, "ground_state": {"method": "r²SCAN+rVV10", "program": "our DFT code", "energy_above_hull_meV_per_atom": 105, "magnetic_order": "none"}, "notes_on_the_results": {"notes": ["Part of In 5p lies far down, among the s bands, which pull its lower mark down to −8.4 eV, so that isn't given as a value.", "Within 1.5 eV of the Fermi level the density of states, per eV and atom and averaged over about 0.1 eV, is highest (0.51) at +1.40 eV. Within 1.5 eV of the Fermi level it is lowest (0.33) at −0.20 eV.", "The remaining notes are on the crystal's structure and ground state.", "The crystal's relaxation began in space group P-1 with 10 atoms in the primitive cell, and ended within 0.03 Å of the higher symmetry of space group P2_1/m."]}, "run_times": {"this_property": ["Our DFT code, r²SCAN+rVV10 single point with density of states (10 atoms, 192 k-points, 1,232-point k-mesh for the density of states): 55 s on 16 vCPUs (AMD EPYC)."]}}